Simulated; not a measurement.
{"series": "Binding of N₂H₄, to give M(III) with 1 × hydrazine, at a net charge of +3", "what_changes": "the element M", "about": "These values are gathered from the members' own records, and the series may have further members that aren't given here. A pair of members is compared in the methods that have both. The methods disagree on it if two put it in opposite orders, each by more than any stated margin, and it's otherwise too close to tell if one is within that margin. Signs are counted likewise. A percentage is null where the mean size is within the margin. Agreement between methods doesn't show that they're right.", "quantities": [{"quantity": "log₁₀ K of binding, with 12 outer waters", "methods_and_checks": ["Single points in def2-TZVPD and SMD water, with any CCSD(T) in a local approximation (DLPNO) and near its basis limit, on B3LYP-D4's structures and vibrations of the lowest forms that a learned potential proposed, at 25 °C. Any CCSD(T) has ωB97M-V's outer waters. All methods share their arrangements, which scatter by about 6 kJ/mol a solute, so small differences between members may be chance. Against 553 binding constants that were measured, or follow from measured constants, ωB97M-V's values with 12 outer waters were 2.5 powers of ten off on average (50% of their mean size), with a mean error of +1.8. The other methods' average misses were: PBE0-D3(BJ) 3.3, r²SCAN-D4 2.9, CCSD(T) 2.5 (on 131). Between like-charged cases that differ only in the ion or the ligand, the 2741 changes were off by 67% of their measured mean size, and 92% of the 1754 of a power of ten or more had the right sign. Within one oxidation state, the 2708 changes were off by 67% of their measured mean size, and 92% of the 1736 of a power of ten or more had the right sign. The check of ωB97M-V, whose marks were 2 powers of ten, 50% and 85%, was missed."], "members": [{"member": "Ga", "note": "[Ga(H₂O)₆]³⁺ + N₂H₄ ⇌ [Ga(N₂H₅)(OH)(H₂O)₄]³⁺ + H₂O.", "ωB97M-V": 0.7, "PBE0-D3(BJ)": 1.6, "r²SCAN-D4": 0.9, "CCSD(T)": 1.7}, {"member": "Ru", "note": "[Ru(H₂O)₆]³⁺ + N₂H₄ ⇌ [Ru(N₂H₄)(H₂O)₅]³⁺ + H₂O.", "ωB97M-V": 7.9, "PBE0-D3(BJ)": 8.4, "r²SCAN-D4": 8.1}, {"member": "In", "note": "[In(H₂O)₆]³⁺ + N₂H₄ ⇌ [In(N₂H₅)(OH)(H₂O)₄]³⁺ + H₂O.", "ωB97M-V": 1.7, "PBE0-D3(BJ)": 1.8, "r²SCAN-D4": 1.8, "CCSD(T)": 2.3}], "agreement": {"margin": 0.5, "all methods": {"on_each_member's_sign": {"agree": 3, "disagree": 0}, "on_each_pair's_order": {"agree": 2, "disagree": 0, "too_close_to_tell": 1}}, "PBE0-D3(BJ) against ωB97M-V": {"on_each_member's_sign": {"agree": 3, "disagree": 0}, "on_each_pair's_order": {"agree": 2, "disagree": 0, "too_close_to_tell": 1}, "mean_difference": 0.5, "mean_absolute_difference_as_percent_of_the_mean_size": 14.6, "mean_absolute_difference_in_changes_between_members_as_percent_of_their_mean_size": 11.1}, "r²SCAN-D4 against ωB97M-V": {"on_each_member's_sign": {"agree": 3, "disagree": 0}, "on_each_pair's_order": {"agree": 3, "disagree": 0}, "mean_difference": 0.167, "mean_absolute_difference_as_percent_of_the_mean_size": 4.9, "mean_absolute_difference_in_changes_between_members_as_percent_of_their_mean_size": 1.4}, "CCSD(T) against ωB97M-V": {"on_each_member's_sign": {"agree": 2, "disagree": 0}, "on_each_pair's_order": {"agree": 1, "disagree": 0}, "mean_difference": 0.8, "mean_absolute_difference_as_percent_of_the_mean_size": 66.7, "mean_absolute_difference_in_changes_between_members_as_percent_of_their_mean_size": 40.0}}}, {"quantity": "log₁₀ K of binding, with no outer waters", "methods_and_checks": ["Single points in def2-TZVPD and SMD water, with any CCSD(T) in a local approximation (DLPNO) and near its basis limit, on B3LYP-D4's structures and vibrations of the lowest forms that a learned potential proposed, at 25 °C. Each species' form was chosen by ωB97M-V, allowing for outer waters, and so needn't be its lowest without them, or in another method. Against 553 binding constants that were measured, or follow from measured constants, ωB97M-V's values with no outer waters were 9.3 powers of ten off on average (185% of their mean size), with a mean error of +9.3. The other methods' average misses were: PBE0-D3(BJ) 10.0, r²SCAN-D4 10.1, LC-ωPBE-D3(BJ) 10.4, CCSD(T) 9.1 (on 188). Between like-charged cases that differ only in the ion or the ligand, the 2741 changes were off by 121% of their measured mean size, and 93% of the 1754 of a power of ten or more had the right sign. Within one oxidation state, the 2708 changes were off by 120% of their measured mean size, and 93% of the 1736 of a power of ten or more had the right sign. The check of ωB97M-V, whose marks were 2 powers of ten, 50% and 85%, was missed."], "members": [{"member": "Ga", "note": "[Ga(H₂O)₆]³⁺ + N₂H₄ ⇌ [Ga(N₂H₅)(OH)(H₂O)₄]³⁺ + H₂O.", "ωB97M-V": 7.0, "PBE0-D3(BJ)": 8.4, "r²SCAN-D4": 8.3, "LC-ωPBE-D3(BJ)": 8.2, "CCSD(T)": 8.0}, {"member": "Ru", "note": "[Ru(H₂O)₆]³⁺ + N₂H₄ ⇌ [Ru(N₂H₄)(H₂O)₅]³⁺ + H₂O.", "ωB97M-V": 13.0, "PBE0-D3(BJ)": 15.2, "r²SCAN-D4": 15.3, "LC-ωPBE-D3(BJ)": 14.1}, {"member": "In", "note": "[In(H₂O)₆]³⁺ + N₂H₄ ⇌ [In(N₂H₅)(OH)(H₂O)₄]³⁺ + H₂O.", "ωB97M-V": 5.0, "PBE0-D3(BJ)": 6.6, "r²SCAN-D4": 6.7, "LC-ωPBE-D3(BJ)": 6.1, "CCSD(T)": 5.5}], "agreement": {"margin": 0.5, "all methods": {"on_each_member's_sign": {"agree": 3, "disagree": 0}, "on_each_pair's_order": {"agree": 3, "disagree": 0}}, "PBE0-D3(BJ) against ωB97M-V": {"on_each_member's_sign": {"agree": 3, "disagree": 0}, "on_each_pair's_order": {"agree": 3, "disagree": 0}, "mean_difference": 1.73, "mean_absolute_difference_as_percent_of_the_mean_size": 20.8, "mean_absolute_difference_in_changes_between_members_as_percent_of_their_mean_size": 10.0}, "r²SCAN-D4 against ωB97M-V": {"on_each_member's_sign": {"agree": 3, "disagree": 0}, "on_each_pair's_order": {"agree": 3, "disagree": 0}, "mean_difference": 1.77, "mean_absolute_difference_as_percent_of_the_mean_size": 21.2, "mean_absolute_difference_in_changes_between_members_as_percent_of_their_mean_size": 12.5}, "LC-ωPBE-D3(BJ) against ωB97M-V": {"on_each_member's_sign": {"agree": 3, "disagree": 0}, "on_each_pair's_order": {"agree": 3, "disagree": 0}, "mean_difference": 1.13, "mean_absolute_difference_as_percent_of_the_mean_size": 13.6, "mean_absolute_difference_in_changes_between_members_as_percent_of_their_mean_size": 1.2}, "CCSD(T) against ωB97M-V": {"on_each_member's_sign": {"agree": 2, "disagree": 0}, "on_each_pair's_order": {"agree": 1, "disagree": 0}, "mean_difference": 0.75, "mean_absolute_difference_as_percent_of_the_mean_size": 12.5, "mean_absolute_difference_in_changes_between_members_as_percent_of_their_mean_size": 25.0}}}, {"quantity": "the product's shortest bond from the centre to that ligand, in Å", "methods_and_checks": ["B3LYP-D4 in C-PCM water, with no outer waters. Each species' form was chosen by ωB97M-V, allowing for outer waters, and so needn't be its lowest without them, or in another method."], "members": [{"member": "Ga", "note": "In [Ga(N₂H₅)(OH)(H₂O)₄]³⁺.", "B3LYP-D4": 2.159}, {"member": "Ru", "note": "In [Ru(N₂H₄)(H₂O)₅]³⁺.", "B3LYP-D4": 2.083}, {"member": "In", "note": "In [In(N₂H₅)(OH)(H₂O)₄]³⁺.", "B3LYP-D4": 2.369}]}]}